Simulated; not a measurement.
{"formula": "MgCd4Se5", "space_group": "I-4", "property": "refractive index and optical absorption", "method": {"name": "r²SCAN+rVV10 by independent particles, moved to HSE06's gap, without excitons, local fields, phonons or spin–orbit coupling", "program": "dft", "known_error": "In our tests on 54 crystals with direct gaps over 1.2 eV, it missed the refractive index measured below the gap by 3% on average, while Abbe numbers were about a quarter too high, and absorption near the edge was often only half the measured."}, "notes": ["The onsets share the error of HSE06's gap. In our tests on 150 semiconductors to which it gave 1 to 4 eV, HSE06 missed the measured gap by 0.3 eV on average, and was up to about 1 eV too narrow in ionic ones.", "The remaining notes are on the crystal's structure and ground state.", "The gap in r²SCAN+rVV10 is typically 20 to 30% too narrow, by our tests."], "caution": "Some of these results are doubtful; see the notes after them.", "structure": {"cell": {"a": 9.589, "c": 6.065}, "sites": [["Mg", "2a", 0, 0, 0], ["Cd", "8g", 0.1003, 0.2984, 0.5008], ["Se", "2c", 0, 0.5, 0.25], ["Se", "8g", 0.0973, 0.8044, 0.757]], "relaxed_in": "r²SCAN+rVV10", "starting_structure": "a calculated one, made by putting other elements into a structure from the Materials Project or the Crystallography Open Database and relaxing it with the learned potential PET-OMat"}, "values": {"refractive_index_at_long_wavelengths": 2.39, "electronic_permittivity": 5.7, "refractive_index_at_589_nm": 2.67, "refractive_index_at_589_nm_by_polarisation": {"across c": 2.67, "along c": 2.68}, "birefringence_at_long_wavelengths": 0.0, "birefringence_at_589_nm": 0.003, "abbe_number": null, "onset_of_direct_absorption_at_1_per_μm_eV": 1.96, "onset_above_band_gap_eV": 0.02, "onset_of_direct_absorption_at_10_per_μm_eV": 3.18, "direct_absorption_at_589_nm_per_μm": 3.1, "efficiency_of_an_ideal_solar_cell_0.5_μm_thick_by_direct_absorption_percent": 23.0}, "ground_state": {"method": "r²SCAN+rVV10", "program": "dft", "energy_above_hull_meV_per_atom": 6, "magnetic_order": "none"}, "notes_on_the_results": {"notes": ["Every transition is moved up by 0.49 eV, which makes the least direct gap 1.94 eV, as in HSE06. That is also its band gap.", "The transition across r²SCAN+rVV10's least direct gap, at Γ, is allowed: its Kane energy 2|p|²/m is 10.07 eV, as a mean over polarisations. That is summed over the 3 transitions within about 0.03 eV of the lowest.", "The polarisations' onsets lie close together: their spread, from where one reaches 1 per μm to where all do, is 0.01 eV.", "Up to 9 eV, the mean ε₂, smoothed, has peaks of 6.1 at 4.4 eV, 11 at 6.0 eV and 8.3 at 8.1 eV.", "Light of 589 nm lies above the direct gap, so the index there is the real part of a complex one, which we haven't tested and which can change fast with the wavelength. The mean index rises by 0.0240 from 656 to 486 nm, for an Abbe number of 69.6, which doesn't count, since the crystal absorbs at or near those wavelengths.", "Sunlight (AM1.5G) offers 16.0 mA/cm² above the band gap of 1.94 eV, of which a film 500 nm thick on a mirror, with no reflection at its front, absorbs 15.2. With only the radiative loss of a perfect absorber with that gap, a film's efficiency would be 23.0%.", "Spin–orbit coupling, which is left out, narrows the least direct gap by 0.14 eV, and may move the onsets by as much."]}, "run_times": {"this_property": ["HSE06 single point (10 atoms, 81 k-points): 39 s on 16 vCPUs (Intel Xeon).", "r²SCAN+rVV10 single point with independent-particle optics, 2 runs (10 atoms, 81 k-points): 33 s (1 k-point for the optics, 16 empty bands) and 5.7 min (50 empty bands) on 4 vCPUs (AMD EPYC).", "Together these used 35 vCPU-minutes."]}}